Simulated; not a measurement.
{"formula": "CaTi(PO4)2", "space_group": "C2/c", "property": "electric field gradients and quadrupole couplings", "method": {"name": "r²SCAN", "program": "dft", "known_error": "In our tests on 74 crystals, 83 quadrupole couplings of various elements lay typically 10% from the measured ones, and within 25% four times in five, though small ones can be far off."}, "notes": ["The gradients are for atoms at rest. Vzz is the tensor's principal value of largest size. A coupling is the size of eQVzz/h, for the isotope's tabulated quadrupole moment Q (Stone, IAEA, INDC(NDS)-0833, 2021). A site's number counts its element's sites in the structure's order.", "The remaining notes are on the crystal's structure and ground state.", "In a wide-gap oxide of Ti, V, Nb, Ta, Mo or W, the gap in r²SCAN is typically 0 to 15% below the measured edge of absorption, by our tests."], "structure": {"cell": {"a": 15.896, "b": 5.19, "c": 7.981, "beta": 117.79}, "sites": [["Ca", "4e", 0, 0.6664, 0.25], ["Ti", "4c", 0.25, 0.25, 0], ["P", "8f", 0.1371, 0.2339, 0.2511], ["O", "8f", 0.0405, 0.2819, 0.0874], ["O", "8f", 0.1385, 0.0269, 0.8477], ["O", "8f", 0.16, 0.4576, 0.3968], ["O", "8f", 0.2181, 0.2265, 0.1979]], "relaxed_in": "r²SCAN", "starting_structure": "a guess, made by putting other elements into another crystal's structure, and relaxing or resizing it with learned potentials"}, "values": {"sites": {"Ca": {"Vzz_1e21_V_per_m2": -1.86, "asymmetry": 0.59, "isotope": "43Ca", "quadrupole_coupling_size_MHz": 1.84, "highest_NQR_line_MHz": 0.379}, "Ti": {"Vzz_1e21_V_per_m2": -6.27, "asymmetry": 0.1, "Vzz_axis": "towards a neighbouring O", "isotope": "49Ti", "quadrupole_coupling_size_MHz": 37.4, "highest_NQR_line_MHz": 8.01}, "P": {"Vzz_1e21_V_per_m2": -3.0, "asymmetry": 0.31}, "O1": {"Vzz_1e21_V_per_m2": 7.4, "asymmetry": 0.39, "isotope": "17O", "quadrupole_coupling_size_MHz": 4.58, "highest_NQR_line_MHz": 1.34}, "O2": {"Vzz_1e21_V_per_m2": 8.76, "asymmetry": 0.42, "isotope": "17O", "quadrupole_coupling_size_MHz": 5.42, "highest_NQR_line_MHz": 1.58}, "O3": {"Vzz_1e21_V_per_m2": 9.01, "asymmetry": 0.24, "isotope": "17O", "quadrupole_coupling_size_MHz": 5.57, "highest_NQR_line_MHz": 1.65}, "O4": {"Vzz_1e21_V_per_m2": 8.97, "asymmetry": 0.12, "isotope": "17O", "quadrupole_coupling_size_MHz": 5.55, "highest_NQR_line_MHz": 1.66}}}, "ground_state": {"method": "r²SCAN", "program": "dft", "energy_above_hull_meV_per_atom": 5, "magnetic_order": "none"}, "notes_on_the_results": {"notes": ["Among the atoms of Ti, Vzz lies along 2 different directions."]}, "run_times": {"this_property": ["r²SCAN single point with electric field gradients (24 atoms, 135 k-points): 8 s on 16 vCPUs (AMD EPYC)."]}}